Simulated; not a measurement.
{"formula": "C15H16BrNO5", "space_group": "P-1", "property": "spin–orbit splittings at the band edges", "method": {"name": "r²SCAN with spin–orbit coupling", "program": "dft", "known_error": "In our tests on 11 semiconductors with no atom heavier than tellurium, r²SCAN's split-off energies were typically 5% under the measured ones (in Carrier and Wei, arXiv:cond-mat/0403409), while its gaps are usually too narrow, and its spin splittings have had only one test against measurement (Sakano et al., arXiv:1205.3005)."}, "notes": ["The bands, and so the gap, were made self-consistent with spin–orbit coupling, with no atom moved.", "The crystal has an inversion, which with time reversal keeps every level twofold, so no band's spins are split.", "Coordinates of k are in the reciprocal axes of the conventional cell.", "The remaining notes are on the crystal's structure and ground state.", "In a crystal of molecules, the gap in r²SCAN+rVV10 was typically 35 to 45% narrower than by G₀W₀ in our tests."], "values": {"r²SCAN_gap_without_the_coupling_eV": 2.51, "r²SCAN_gap_with_the_coupling_eV": 2.5, "valence_top_at": "zone-boundary point k = (0.5, −0.5, 0)", "conduction_bottom_at": "zone-boundary point k = (0.5, −0.5, 0)", "valence_spin_splitting_meV": 0, "valence_spin_splitting_coefficient_α_eV_Å": 0, "conduction_spin_splitting_meV": 0, "conduction_spin_splitting_coefficient_α_eV_Å": 0}, "structure": {"cell": {"a": 8.185, "b": 10.471, "c": 10.331, "alpha": 96.78, "beta": 114.97, "gamma": 104.92}, "sites": [["C", "2i", 0.0183, 0.282, 0.2055], ["C", "2i", 0.045, 0.7761, 0.0641], ["C", "2i", 0.0745, 0.8128, 0.9483], ["C", "2i", 0.1139, 0.7896, 0.5632], ["C", "2i", 0.1364, 0.8687, 0.2022], ["C", "2i", 0.1255, 0.6699, 0.7655], ["C", "2i", 0.1944, 0.4023, 0.236], ["C", "2i", 0.179, 0.7026, 0.6632], ["C", "2i", 0.2015, 0.5786, 0.8513], ["C", "2i", 0.197, 0.944, 0.9733], ["C", "2i", 0.256, 0.9984, 0.2231], ["C", "2i", 0.2882, 0.0383, 0.11], ["C", "2i", 0.3502, 0.5268, 0.8322], ["C", "2i", 0.3586, 0.1882, 0.786], ["C", "2i", 0.4129, 0.3276, 0.7598], ["H", "2i", 0.023, 0.8398, 0.5841], ["H", "2i", 0.034, 0.7262, 0.4491], ["H", "2i", 0.0705, 0.2228, 0.284], ["H", "2i", 0.048, 0.3247, 0.9502], ["H", "2i", 0.1142, 0.8389, 0.2919], ["H", "2i", 0.1668, 0.4596, 0.1531], ["H", "2i", 0.2383, 0.8665, 0.5695], ["H", "2i", 0.2125, 0.1246, 0.7037], ["H", "2i", 0.2206, 0.9738, 0.8838], ["H", "2i", 0.281, 0.6605, 0.6496], ["H", "2i", 0.3145, 0.3677, 0.2514], ["H", "2i", 0.3698, 0.1977, 0.896], ["H", "2i", 0.3798, 0.1408, 0.1269], ["H", "2i", 0.3967, 0.3228, 0.649], ["H", "2i", 0.4569, 0.1375, 0.7787], ["H", "2i", 0.442, 0.608, 0.1589], ["O", "2i", 0.1583, 0.5445, 0.945], ["O", "2i", 0.2514, 0.6166, 0.3738], ["O", "2i", 0.3048, 0.4616, 0.491], ["O", "2i", 0.2803, 0.3935, 0.7715], ["O", "2i", 0.5141, 0.6018, 0.8796], ["N", "2i", 0.2566, 0.5015, 0.3781], ["Br", "2i", 0.3798, 0.1268, 0.4112]], "relaxed_in": "r²SCAN+rVV10", "starting_structure": "a measured one from the Crystallography Open Database"}, "ground_state": {"method": "r²SCAN+rVV10", "program": "dft", "energy_above_hull_meV_per_atom": 335, "magnetic_order": "none"}, "notes_on_the_results": {"notes": ["Without the coupling, neither edge is a threefold level that lies clear of the other bands, so no split-off energy is given.", "The remaining notes are on the crystal's structure and ground state.", "Its volume ends 9% smaller than in the measured structure from which it began. The calculation leaves out thermal and zero-point expansion."]}, "run_times": {"this_property": ["r²SCAN single point, 2 runs (76 atoms): 12 s (12 k-points) and 37 s (60 k-points) on 16 vCPUs (Intel Xeon).", "r²SCAN single point with band energies, 2 runs (76 atoms, 12 k-points): 31 s (bands at 24 k-points) and 54 s (bands at 70 k-points) on 16 vCPUs (Intel Xeon).", "r²SCAN+SOC single point with band energies (76 atoms, 12 k-points, with a search for the band edges over many further k-points): 47 s on 16 vCPUs (Intel Xeon).", "Together these used 48 vCPU-minutes."]}}